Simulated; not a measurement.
{"formula": "K2NaAs", "space_group": "P6_3/mmc", "property": "electric field gradients and quadrupole couplings", "method": {"name": "r²SCAN+rVV10", "program": "dft", "known_error": "In our tests on 74 crystals, 83 quadrupole couplings of various elements lay typically 10% from the measured ones, and within 25% four times in five, though small ones can be far off."}, "notes": ["The gradients are for atoms at rest. Vzz is the tensor's principal value of largest size. A coupling is the size of eQVzz/h, for the isotope's tabulated quadrupole moment Q (Stone, IAEA, INDC(NDS)-0833, 2021)."], "caution": "The crystal's structure or ground state is in some doubt; see the notes after the results.", "structure": {"cell": {"a": 5.297, "c": 10.421}, "sites": [["K", "4f", "1/3", "2/3", 0.5852], ["Na", "2b", 0, 0, 0.25], ["As", "2c", "1/3", "2/3", 0.25]], "relaxed_in": "r²SCAN+rVV10", "starting_structure": "a calculated one from the Materials Project"}, "values": {"sites": {"K": {"Vzz_1e21_V_per_m2": -0.84, "asymmetry": 0.0, "isotope": "39K", "quadrupole_coupling_size_MHz": 1.23, "highest_NQR_line_MHz": 0.615}, "Na": {"Vzz_1e21_V_per_m2": 1.99, "asymmetry": 0.0, "isotope": "23Na", "quadrupole_coupling_size_MHz": 5.01, "highest_NQR_line_MHz": 2.5}, "As": {"Vzz_1e21_V_per_m2": 0.34, "asymmetry": 0.0, "Vzz_axis": "along c", "isotope": "75As", "quadrupole_coupling_size_MHz": 2.53, "highest_NQR_line_MHz": 1.27}}}, "ground_state": {"method": "r²SCAN+rVV10", "program": "dft", "energy_above_hull_meV_per_atom": 0, "magnetic_order": "none"}, "notes_on_the_results": {"notes": ["By Löwdin's projections, As's p orbital along the axis of Vzz holds 1.61 electrons, and the two across it 1.59 each on average. These counts move charge from anions to cations, so they compare only between sites with like neighbours, and to about 0.03 electron. In our tests an imbalance of under 0.2 electron followed the gradient poorly.", "The remaining notes are on the crystal's structure and ground state.", "At its size, the gap in r²SCAN+rVV10 is typically 20 to 40% too narrow, by our tests, and can be under half the real one."]}, "run_times": {"this_property": ["r²SCAN+rVV10 single point with electric field gradients (8 atoms, 196 k-points): 13 s on 4 vCPUs (Intel Xeon).", "r²SCAN+rVV10 single point (8 atoms, 196 k-points): 17 s on 4 vCPUs (Intel Xeon).", "Together these used 2.0 vCPU-minutes."]}}